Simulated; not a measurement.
{"formula": "C8H6Br2O4", "space_group": "P2_1/c", "property": "Bader charges", "method": {"name": "r²SCAN+rVV10, with Bader's analysis of the density", "program": "our DFT code", "known_error": "In our tests on over 100 crystals, our DFT code's and VASP's mean charges of an element differed by 0.01 e in the median, and by about 0.3 e at most, in perchlorates, where our DFT code's match a calculation with all the electrons."}, "notes": ["Sites are numbered by element in the order of the structure's list, and are given only where an element's atoms differ by 0.05 e or more.", "A Bader charge is not an oxidation state: in a salt it's usually smaller, and in an alloy it also counts how the atoms share the space.", "Our own script averages the atoms' charges, and gives any maximum of the density on a bond between two like atoms of a non-metal or metalloid to those atoms."], "caution": "The crystal's structure or ground state is in some doubt; see the notes after the results.", "structure": {"cell": {"a": 9.421, "b": 5.263, "c": 10.56, "beta": 120.85}, "sites": [["C", "4e", 0.0088, 0.2121, 0.0921], ["C", "4e", 0.1492, 0.5649, 0.4998], ["C", "4e", 0.1524, 0.1268, 0.0879], ["C", "4e", 0.2995, 0.6985, 0.9055], ["H", "4e", 0.2111, 0.7466, 0.7915], ["H", "4e", 0.2795, 0.5064, 0.9308], ["H", "4e", 0.4257, 0.7226, 0.9295], ["O", "4e", 0.0112, 0.1022, 0.6629], ["O", "4e", 0.2869, 0.6207, 0.5024], ["Br", "4e", 0.3507, 0.1969, 0.7097]], "relaxed_in": "r²SCAN+rVV10", "starting_structure": "a measured one from the Crystallography Open Database"}, "values": {"mean_charges_e": {"C": 0.52, "H": 0.07, "O": -1.15, "Br": 0.0}, "charges_of_unlike_sites_e": {"C1": 1.07, "C2": 0.67, "C3": -0.06, "C4": 0.4}, "mean_basin_volumes_Å3": {"C": 8.3, "H": 5.9, "O": 15.1, "Br": 31.3}}, "ground_state": {"method": "r²SCAN+rVV10", "program": "our DFT code", "energy_above_hull_meV_per_atom": 362, "magnetic_order": "none"}, "notes_on_the_results": {"notes": ["The remaining notes are on the crystal's structure and ground state.", "Its volume ends 6% smaller than in the measured structure from which it began. The calculation leaves out thermal and zero-point expansion.", "In our tests on crystals of molecules, so narrow a gap in r²SCAN+rVV10 was typically 25 to 40% narrower than HSE06's, which may itself be too narrow."]}, "run_times": {"this_property": ["Our DFT code, r²SCAN+rVV10 single point with Bader charges (40 atoms, 96 k-points): 22 s on 16 vCPUs (AMD EPYC)."]}}